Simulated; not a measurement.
{"formula": "Rb3Ce2AcTe6", "space_group": "C2/m", "property": "electric field gradients and quadrupole couplings", "method": {"name": "r²SCAN+rVV10", "program": "dft", "known_error": "In our tests on 74 crystals, none a known magnet or with a U, 83 quadrupole couplings lay typically 10% from the measured ones, but small ones can be far off, and in four salts with nearly degenerate d orbitals Fe's Mössbauer splittings were mostly 1.6 to 3 times too large."}, "notes": ["The gradients are for atoms at rest. Vzz is the tensor's principal value of largest size. A coupling is the size of eQVzz/h, for the isotope's tabulated quadrupole moment Q (Stone, IAEA, INDC(NDS)-0833, 2021). A site's number counts its element's sites in the structure's order.", "Spin–orbit coupling is left out, which can move the gradients at and beside Ce and Te. In our tests it moved some heavy elements' by next to nothing, and Bi's in Bi₂Se₃ by over half.", "We haven't compared a gradient at Ac with measurement, so the known error doesn't cover it.", "The gradients are those of the magnetic state, whose order, uneven filling of the orbitals or slight distortion can give a site a gradient or an asymmetry that the structure's symmetry forbids. Where it makes a site's atoms differ, the largest is given. An NQR line leaves out the hyperfine field of that order, which would split it.", "The remaining notes are on the crystal's structure and ground state.", "r²SCAN leaves the 4f electron of trivalent Ce at the Fermi level, which can make an insulator a metal. A partly filled 4f shell has several states in r²SCAN, and a calculation can end in one that is up to 0.1 eV per atom above the lowest.", "r²SCAN+rVV10 can choose the wrong magnetic order, or give one to a crystal that really has none."], "caution": "The crystal's structure or ground state is in some doubt; see the notes after the results.", "values": {"sites": {"Rb1": {"Vzz_1e21_V_per_m2": -2.59, "asymmetry": 0.01, "Vzz_axis": "at 36° to its shortest bond (to Te)", "isotope": "87Rb", "quadrupole_coupling_size_MHz": 8.37, "highest_NQR_line_MHz": 4.18}, "Rb2": {"Vzz_1e21_V_per_m2": -2.46, "asymmetry": 0.06, "Vzz_axis": "at 45° to its shortest bond (to Te)", "isotope": "87Rb", "quadrupole_coupling_size_MHz": 7.94, "highest_NQR_line_MHz": 3.97}, "Ce": {"Vzz_1e21_V_per_m2": null}, "Ac": {"Vzz_1e21_V_per_m2": 6.73, "asymmetry": 0.03}, "Te1": {"Vzz_1e21_V_per_m2": -1.53, "asymmetry": 0.31}, "Te2": {"Vzz_1e21_V_per_m2": -1.44, "asymmetry": 0.33}}}, "structure": {"cell": {"a": 8.195, "b": 14.195, "c": 8.854, "beta": 107.99}, "sites": [["Rb", "2a", 0, 0, 0], ["Rb", "4g", 0, 0.3358, 0], ["Ce", "4h", 0, 0.167, 0.5], ["Ac", "2d", 0, 0.5, 0.5], ["Te", "4i", 0.2272, 0, 0.7102], ["Te", "8j", 0.2419, 0.3286, 0.7111]], "relaxed_in": "r²SCAN+rVV10", "starting_structure": "a calculated one from the Alexandria database"}, "ground_state": {"method": "r²SCAN+rVV10", "program": "dft", "energy_above_hull_meV_per_atom": 3, "magnetic_order": "antiferromagnetic"}, "notes_on_the_results": {"notes": ["In 10²¹ V/m², Vzz comes out as +1.25 (asymmetry 0.03) at Ce. That isn't given as a value, since the f shell may be partly filled, and this calculation can't be relied on for which of its orbitals are filled.", "The remaining notes are on the crystal's structure and ground state.", "Beside the open 4f shell of trivalent Ce, the gap in r²SCAN+rVV10 usually opens at the 4f levels, and one of this size was typically a third of HSE06's in our tests."]}, "run_times": {"this_property": ["r²SCAN+rVV10 single point with electric field gradients (12 atoms, 100 k-points, spin-polarised): 69 s on 16 vCPUs (Intel Xeon)."]}}